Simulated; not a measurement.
{"formula": "Au2Ga", "space_group": "Cmc2_1", "property": "optical response and colour of a metal", "method": {"name": "r²SCAN", "program": "dft", "known_error": "In our tests on 21 metals, its reflectance near 633 nm missed the measured one by 4 percentage points in the median, but by 19 to 28 in copper, TiN and AuAl₂, and in an earlier test by 38 in VN."}, "notes": ["The spectrum is that of independent particles, without local fields or spin–orbit coupling. The free electrons' damping isn't calculated, but taken as 0.1 eV. The transitions between bands are smeared by 0.1 eV, and their lifetimes, which would smooth peaks and dips, are left out.", "A reflectance is a flat surface's at normal incidence, and the colour is that of its mirror reflection in daylight. They and ε are means over polarisations. The film is free-standing and has that mean ε, and the sunlight is AM1.5G. The sphere is far smaller than the wavelength, and a value for a range is a mean over photon energy.", "r²SCAN puts the filled d bands of Au too high, so any transitions from them begin too low, in a true metal by some tenths of an eV.", "The lowest plasmon is taken as the first energy at which ε₁ rises through zero with an ε₂ under 2, or under 5 if that zero is sharp.", "The remaining notes are on the crystal's structure and ground state.", "A real form can lie above another if it is made at high pressure or temperature. DFT can also misrank two forms, as r²SCAN puts rutile above anatase, and hcp Co above bcc."], "values": {"unscreened_plasma_energy_of_free_electrons_eV": 4.2, "least_unscreened_plasma_energy_over_polarisations_eV": 3.89, "polarisation_of_plasmon_and_onset": "along a", "lowest_plasmon_eV": null, "interband_onset_eV": null, "reflectance_percent": {"450 nm": 74, "550 nm": 77, "633 nm": 75, "650 nm": 75}, "permittivity_at_633_nm": {"ε1": -23, "ε2": 32}, "interband_ε2": {"0.5 eV": 95, "0.75 eV": 92, "1 eV": 72, "1.25 eV": 65, "1.5 eV": 54, "2 eV": 30, "3 eV": 8.7, "5 eV": 4.7}, "plasmonic_quality_−ε1/ε2_at_633_nm": 0.71, "colour_CIELAB": {"L*": 90, "a*": -1, "b*": 2, "C*": 2}, "sunlight_absorbed_by_an_opaque_piece_percent": 26, "daylight_through_a_10_nm_film_percent": 15, "width_of_hyperbolic_range_eV": 0.0, "absorption_of_a_small_sphere_in_water_um2_per_um3": {"400 to 700 nm": 11, "700 to 1350 nm": 2.3}, "mean_interband_ε2_from_800_to_2500_nm": 74}, "structure": {"cell": {"a": 3.362, "b": 17.85, "c": 6.875}, "sites": [["Au", "4a", 0, 0.0356, 0], ["Au", "4a", 0, 0.1771, 0.4011], ["Au", "4a", 0, 0.3298, 0.5458], ["Au", "4a", 0, 0.4137, 0.1761], ["Ga", "4a", 0, 0.2098, 0.7709], ["Ga", "4a", 0, 0.4405, 0.8035]], "relaxed_in": "r²SCAN", "starting_structure": "a measured one from the Crystallography Open Database"}, "ground_state": {"method": "r²SCAN", "program": "dft", "energy_above_hull_meV_per_atom": 20, "magnetic_order": "none"}, "notes_on_the_results": {"notes": ["The free electrons' plasma energy is 4.20 eV (4.4 along a, 4.2 along b and 3.9 along c). The plasmon is given for light polarised along a, where the crystal conducts best. That polarisation's ε₁ first rises through zero at 5.93 eV, but with an ε₂ of 4.1 that is too damped to count as a plasmon. With such a loss a zero counts only if its width is under a fifth of its energy, and this one's width is more than that energy. That polarisation has no plasmon up to 21 eV.", "For light polarised along a, the ε₂ of the transitions between bands is already over 1 at 0.3 eV, the lowest energy that is looked at, so no onset is given.", "At 633 nm, depending on the polarisation, it reflects 78% along a, 74% along b and 74% along c, a contrast of 4 points.", "The absorption of a small sphere of it in water has no strong, clear peak between 0.5 and 5 eV, but rises to 92 μm² per μm³ by 5 eV. The sphere's plasmon needs ε₁ near −3.5 and a small ε₂.", "From 0.45 eV to 1.26 eV, ε₁ is negative for one polarisation and positive for another, and that is the widest of several such stretches. But to count as hyperbolic it has to be larger in size than ε₂ in both, and no such range is 0.05 eV wide. Within that stretch it comes nearest at 0.53 eV, where ε is −3.4 + 135i along a, −25 + 104i along b and 18 + 73i along c.", "The remaining notes are on the crystal's structure and ground state.", "Another structure of this formula, one from Alexandria in space group P2_1/m, lies 18 meV per atom below the crystal."]}, "run_times": {"this_property": ["r²SCAN single point with independent-particle optics (12 atoms, 320 k-points, 62 empty bands): 48 min on 4 vCPUs (AMD EPYC)."]}}